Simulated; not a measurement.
{"property": "adsorption energy", "adsorbate": "aniline", "adsorbate_name": "aniline", "adsorbate_formula": "C6H7N", "surface": "Ru(0001), with a quarter layer of O in hcp hollows (2×2)", "series": ["Adsorption of ammonia and the primary amines, RNH2, on Ru(0001), with a quarter layer of O in hcp hollows (2×2), changing the group R", "Adsorption of substituted benzenes on Ru(0001), with a quarter layer of O in hcp hollows (2×2), changing the substituent", "Adsorption of aniline on metals with adsorbed O, changing the metal, with its usual cover of O", "Adsorption of aniline on the metals, nitrides and oxides that meet in selective deposition, changing the surface", "Adsorption of aniline on Ru(0001), changing how the surface is ended"], "definition": "The energy of the slab with one adsorbate, less those of the relaxed clean slab and the free adsorbate, so that a negative one means binding. It has no zero-point, thermal or spin–orbit term.", "method": "Plane-wave PAW DFT, with a dipole correction and Gaussian smearing of 0.2 eV, extrapolated to none. r²SCAN+rVV10 relaxed the slabs at a cutoff of 570 eV with a shifted 2×2 mesh, and their energies are single points with a shifted 3×3 mesh. rev-vdW-DF2 and vdW-DF2 each relaxed the lowest structure and its references again, with no search of its own (so a looser form may be lower in it) and with the slab scaled to its own lattice, at 510 eV (570 for vdW-DF2). The free adsorbate is in a box, at Γ with 0.01 eV of smearing, relaxed from a conformer that the learned potential OrbMol chose. The DFT code's cutoffs are the middle of a smooth edge, and its single points have its search for lower electronic states. The slab's runs have no spin.", "slab": "The slab was cut from the bulk crystal, with 4 atomic layers. The lowest 2 are held at the bulk's places. Its cell has 64 Ru and 4 O, and one adsorbate on one side, which is 0.99 per nm².", "search": "The learned potential PET-MAD with D3 and another learned potential proposed poses from 240 starts and 64 further moves. DFT took a few steps in 10 trials, and went on to relax 4. The search was for the whole molecule, and didn't look for its reactions, whose products may lie much lower. Starts were put in contact, so a barrier may lie between the gas and a structure here.", "known_errors": "This sort of face wasn't checked against measurements. On others r²SCAN+rVV10 mostly bound small adsorbates too strongly, with mean errors of 23% for atoms, radicals and CO on bare metals, 31% for other molecules there and 41% on bare conducting compounds. Against the RPA on its own structures, on Cu, Ru, Mo and TiN, r²SCAN+rVV10 bound molecules more strongly by 0.42 eV on average (44%, in 38 cases), and atoms and radicals by 0.45 eV (12%, in 17). rev-vdW-DF2 did so by 21% and 13%. In 70 random cases, two searches that were at least as thorough as this one differed by over 0.05 eV in five (by up to 1.2 eV, or about 50%), and in a sixth only one of them found a minimum with the molecule whole. So a lower structure is missed in a few per cent or more. In 25 cases, 1.3 to 2 times the area moved the energy by 0.02 eV on average (1%), and 0.19 at most. On ten metallic faces two more held layers moved CO's and O's energies by 0.06 eV on average (2%), and by 0.13 at most.", "adsorption_energy_eV": {"r²SCAN+rVV10": -1.77, "rev-vdW-DF2": -1.56, "vdW-DF2": -1.25}, "agreement": "The 3 functionals agree on the sign. They span 0.52 eV, or 29% of r²SCAN+rVV10's value.", "log10_of_the_desorption_rate_per_s": {"about": "Only an estimate, which takes the binding energy for the barrier. Its prefactor of 1e16 per second is assumed, and could be off by two or three powers of ten. Each 0.1 eV of error in the energy is about another, and r²SCAN+rVV10 mostly binds too strongly, so the true rate is probably higher, and may lie outside the range. A reaction may come first.", "150 °C": {"r²SCAN+rVV10": -5, "range_over_the_functionals": [-5, 1]}, "300 °C": {"r²SCAN+rVV10": 0, "range_over_the_functionals": [0, 5]}}, "in_r²SCAN+rVV10": {"geometry": {"about": "A bond here is a distance within 0.4 Å of the sum of two covalent radii, or 0.3 Å with H.", "binding": "Its N is bonded to 1 Ru of the surface. It donates 1 hydrogen bond.", "bonds_to_the_surface": {"adsorbate N (which had bonds to 1 C and 2 H) to surface Ru": {"ang": [2.23], "bond_index_ICOBI": [0.31]}}, "hydrogen_bonds_ang": [{"adsorbate N–H···O": 2.29}], "height_of_its_lowest_N_over_the_outermost_O_ang": 1.04, "its_most_changed_bonds_free_and_adsorbed_ang": {"C–N": [[1.39, 1.431]], "N–H": [[1.007, 1.019], [1.007, 1.019]]}, "angles_free_and_adsorbed_deg": {"at its bonded N": [[112.3, 115.4, 115.4], [108.4, 111.0, 111.3]]}, "largest_move_in_the_slab_but_for_H_ang": {"Ru": 0.06}, "shortest_distance_to_its_periodic_images_ang": 6.22}, "parts_of_the_energy_eV": {"straining_the_slab": 0.07, "straining_the_adsorbate": 0.04, "between_its_periodic_images_without_the_slab": 0.0, "joining_the_two_in_those_shapes": -1.88}, "rVV10's_term_within_the_whole_eV": -0.57, "bader_charges_e": {"net_on_the_adsorbate's_atoms": 0.17, "at_its_closest_bonds_before_and_after": {"adsorbate N (which had bonds to 1 C and 2 H)": [-1.15, -1.13], "surface Ru": [-0.01, 0.13]}}, "dipole_of_the_free_adsorbate_debye": 1.7, "work_function_clean_and_covered_eV": [5.29, 4.37], "d_band_centre_of_the_clean_site_from_the_fermi_level_eV": {"Ru": -1.64}, "other_relaxed_structures": [{"binding": "Its C is near enough to the surface's Ru for a long or partial bond. It donates 1 hydrogen bond.", "closest_bonds": ["adsorbate C (which had bonds to 2 C and 1 H) to surface Ru, 2.70 Å"], "energy_from_the_same_zero_eV": -1.2}], "structure": {"about": "In Å, from the slab's nearest atom, with z along the outward normal.", "cell_ang": [[10.788, 0.0, 0.0], [-5.394, 9.343, 0.0], [0.0, 0.0, 28.0]], "adsorbate": ["N -0.23 0.13 2.22", "C 0.78 -0.47 3.04", "C 1.89 0.28 3.40", "C 2.92 -0.33 4.12", "C 2.83 -1.67 4.47", "C 1.70 -2.40 4.12", "C 0.67 -1.80 3.40", "H -1.14 -0.31 2.39", "H -0.31 1.13 2.40", "H 1.96 1.33 3.11", "H 3.79 0.25 4.39", "H 3.63 -2.14 5.01", "H 1.62 -3.45 4.39", "H -0.21 -2.37 3.11"], "nearest_atoms_of_the_slab": ["Ru 0.00 0.00 0.00", "O -2.65 -1.55 1.20", "O 0.02 3.07 1.20", "Ru -2.70 0.08 0.02", "Ru -1.42 2.30 0.02", "O 2.75 -1.59 1.13", "Ru -1.26 -2.40 0.03", "Ru 1.45 2.29 0.03", "Ru 2.73 0.08 0.04", "Ru 1.29 -2.40 0.04", "Ru 0.01 -4.60 0.04", "Ru 3.99 2.29 0.04"]}}, "as_the_other_functionals_relaxed_it": {"rev-vdW-DF2": {"lattice_longer_by_percent": 0.5, "binding": "Its N is bonded to 1 Ru of the surface.", "bond_from_its_N_to_Ru_ang": 2.25}, "vdW-DF2": {"lattice_longer_by_percent": 3.6, "binding": "Its N is bonded to 1 Ru of the surface.", "bond_from_its_N_to_Ru_ang": 2.36}}, "orbital_levels_from_the_vacuum_eV": {"about": "An empty level within 1.2 eV of the vacuum is left out.", "r²SCAN+rVV10": {"free_adsorbate": {"highest_filled": -5.13}}}, "runs_below": "They are those on the slab with its adsorbate, and any that ran out of memory. The references' had like inputs, and are left out with their warnings. The first steps were stopped after six on purpose, which the DFT code can call a failure.", "run_times": ["relaxations with a learned potential, and not DFT (82 atoms): 32 s on one shared H100.", "search for poses with the learned potential PET-MAD-S 1.6.0 and D3 (82 atoms): 807 s on 16 vCPUs (Intel Xeon).", "r²SCAN+rVV10 first steps from several poses in the DFT code, 3 runs (82 atoms): 392 to 791 s each on 8 vCPUs (AMD EPYC).", "r²SCAN+rVV10 relaxation, 4 runs (82 atoms): 70 to 558 s each on 8 vCPUs (AMD EPYC).", "r²SCAN+rVV10 single point, 2 runs (82 atoms): 281 to 541 s each on 8 vCPUs (AMD EPYC).", "rev-vdW-DF2 relaxation (82 atoms): 523 s on 8 vCPUs (AMD EPYC).", "rev-vdW-DF2 single point (82 atoms): 87 s on 8 vCPUs (AMD EPYC).", "vdW-DF2 relaxation (82 atoms): 931 s on 8 vCPUs (AMD EPYC).", "vdW-DF2 single point (82 atoms): 99 s on 8 vCPUs (AMD EPYC)."]}